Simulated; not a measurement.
{"formula": "Nb3Al", "space_group": "Pm-3n", "property": "dilute substitutional solute", "of": {"solute": "Sn"}, "method": {"name": "r²SCAN supercell, relaxed in a fixed cell and corrected for its strain", "program": "dft", "known_error": "In pure non-magnetic metals, plain r²SCAN missed 22 measured heats of solution by 0.13 eV on average and up to 0.5, 32 changes of volume by 0.6 Å³ and up to 3.8, with transition metals' the worst, and 18 bindings with a vacancy by 0.07 eV and up to 0.2, and all three heats at saturation were 0.3 to 0.7 eV too high; no compound was checked."}, "notes": ["One atom of Sn took the place of one of Al or Nb in a supercell of 64 atoms that repeats every 10.4 Å, and the atoms were relaxed in the fixed cell. Each of two unlike sites was calculated."], "structure": {"cell": {"a": 5.184}, "sites": [["Nb", "6c", 0.25, 0, 0.5], ["Al", "2a", 0, 0, 0]], "relaxed_in": "r²SCAN", "starting_structure": "a calculated one from the Materials Project"}, "values": {"replaces": "Al", "heat_of_solution_from_its_element_eV": -1.07, "chemical_potential_of_the_replaced_atom_for_that_heat_from_its_element_eV": -1.05, "heat_of_solution_at_saturation_eV": -0.17, "change_of_volume_Å3_per_solute_atom": 5.4, "strongest_binding_with_a_neighbouring_vacancy_that_is_not_rare_at_that_chemical_potential_eV": null}, "ground_state": {"method": "r²SCAN", "program": "dft", "energy_above_hull_meV_per_atom": 37, "magnetic_order": "none"}, "notes_on_the_results": {"notes": ["With a lone vacancy of Al, a check fails. The crystal itself has a lower form, into which the defect lets it relax. With the atom put back, the supercell of 64 atoms relaxes to 4 meV per atom under the crystal, or 0.23 eV in all. There Nb has moved furthest, by 0.06 Å, and to within 0.1 Å the space group is R-3. In a metal, so small a gain may come from the sampling of k-points. So any figure below for the binding energy is only as calculated, and doesn't count as a value.", "Its heat of solution on Al is −1.07 eV, counted from grey Sn (space group Fd-3m), so dissolving it gives off heat. By these energies the host lies above a mixture of other phases, and so can't grow in equilibrium. The conditions that those would set stand in for its growth, with a chemical potential, counted from the element at 0 K, of −1.05 eV for Al. The heat would be −0.38 eV on Nb. At saturation the heat on Al is −0.17 eV, with chemical potentials, counted from the elements at 0 K, of −0.91 eV for Sn and −1.05 eV for Al, in equilibrium with elemental Nb, solid Nb₂Al from the Materials Project and solid Nb₃Sn from the Materials Project. With little or no cost even then, it may dissolve far beyond the dilute limit, or form a compound that isn't listed. The host lies 37 meV per atom above its competing phases of other formulas, and is taken as level with them for the chemical potentials, which is a convention: setting them by the host and some of those phases could move a heat by many times that much. r²SCAN puts grey tin about 0.1 eV too low beside the metal, which raises a heat that is counted from it.", "With the Sn on Al, relaxing moves the nearest atoms: 12 Nb by 0.07 Å outwards. The Sn stays on the site, and as nearest neighbours has 12 Nb at 2.97 Å. By the cell's stress and the host's bulk modulus, each atom of Sn would swell the crystal by 5.4 Å³, or 31% of a mean atom's volume. This state has no moments, and no run started with one on the solute.", "On Nb the Sn would change the volume by +4.8 Å³, and has 10 Nb at 2.73 to 3.20 Å and 4 Al at 2.98 Å.", "Its binding energy with a vacancy of Nb at 2.90 Å is −0.09 eV, so they repel. There the Sn, which is on Al, moves 0.06 Å towards the empty site. With other neighbours it is −0.05 eV for Al at 4.49 Å. Each is counted from the solute and the vacancy in cells of their own, with every cell corrected for its strain. A lone vacancy takes 2.17 eV on Nb and 2.92 eV on Al, in the growth for which the heat of solution is given. A kind that takes over 0.3 eV more than the cheapest is rare, and its binding doesn't count. Each cell is also set against the host as that relaxes once the cell's defects are undone. Against the undistorted host, the binding of −0.09 eV would be 0.10 eV.", "With a vacancy of Al at 4.49 Å, a check fails. The crystal itself has a lower form, into which the defect lets it relax. With the atom put back, the supercell of 64 atoms relaxes to 3 meV per atom under the crystal, or 0.21 eV in all. There Nb has moved furthest, by 0.06 Å, and to within 0.1 Å the space group is R-3. In a metal, so small a gain may come from the sampling of k-points. That bears only on the figures for a pair that doesn't count.", "No site between the atoms was calculated. Each cell was relaxed again after the Sn, or a lone vacancy's neighbour, had been pushed 0.3 Å off its place, so that no symmetry could hold it. That lowered the cell's energy by 0.26 eV for the lone vacancy of Al, and the results above are for that form. A lower form may still have been missed. Zero-point motion and the entropy of vibrations are left out."]}, "run_times": {"this_property": ["Choice of a supercell: 3 s on 16 vCPUs (AMD EPYC).", "r²SCAN single point (8 atoms, 1,024 k-points): 6 s on 4 vCPUs (AMD EPYC).", "r²SCAN single point, 2 runs (8 atoms, 1,024 k-points): 8 s each on 4 vCPUs (AMD EPYC).", "r²SCAN single point, 17 runs: from 28 s (63 atoms, 3×3×3 k-mesh, spin-polarised) to 3.6 min (64 atoms, 128 k-points) on 16 vCPUs, summing to 28 min.", "r²SCAN relaxation in a fixed cell, 19 runs (3×3×3 k-mesh): from 16 s (64 atoms, 4 steps) to 5.7 min (63 atoms, 10 steps) on 16 vCPUs, summing to 30 min.", "Together these used 15 vCPU-hours.", "Its runs, timed or not, include those on the perfect crystal, but not any shared ones behind its elements' energies and its competing phases."]}}